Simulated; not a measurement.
{"series": "Wet etching of Ge(OH)₃–OGe(OH)₃, with no further water molecules", "what_changes": "the etchant", "about": "These values are gathered from the members' own records, and the series may have further members that aren't given here. A pair of members is compared in the methods that have both. The methods disagree on it if two put it in opposite orders, each by more than any stated margin, and it's otherwise too close to tell if one is within that margin. Signs are counted likewise. A percentage is null where the mean size is within the margin. Agreement between methods doesn't show that they're right.", "quantities": [{"quantity": "the free-energy barrier at 25 °C, in kJ/mol, as the largest rise from the separate reactants, their complex or an intermediate", "methods_and_checks": ["Each cluster is a free molecule, whose name gives the bond that breaks after a dash, or as atoms 1 and 2 of its SMILES, and one step's rate isn't a film's etch rate. The functionals' values are def2-TZVPD single points by PySCF 2.15.1, in SMD water unless another continuum is named, on B3LYP-D4's structures, which a learned potential proposed, and with B3LYP-D4's vibrations. Any CCSD(T) is Psi4 1.11's DLPNO, with MP2's correction to the basis limit and ωB97M-V's solvation. The separate reactants are the cluster alone, and the etchant with its waters, each at 1 mol/L but for water, which is pure. Every method's barrier is along the path whose top is the lowest found by ωB97M-V, though it may start from a minimum beside that path, and every method's highest free energy is on that same path, which needn't be the lowest by the other methods. These calculations missed their check against measurements. ωB97M-V's barriers are 13 kJ/mol (17%) off on average for molecules in water, and order 49 of 53 clearly different pairs rightly, but its differences are about as far off as the measured ones are large. Against films' etch rates it's 27 kJ/mol (30%) off for Si, Ge and their compounds, and 44 (54%) too low for metals' oxides. It orders only 24 of 35 clear pairs of films rightly, and wrongly makes nitride faster than silica in dilute HF, and Ge slower than Si in H₂O₂.", {"for": ["OH⁻", "H₃O⁺ (hydrolysis)", "F⁻", "HF₂⁻"], "about": "The continuum alone hydrates a small ion too weakly, so with few waters the separate reactants lie too high, by tens of kJ/mol where there are none, and the levels above them are too low. The barrier can still be much higher, with so little water to carry a proton or hydrate the group that leaves."}, {"for": ["OH⁻", "H₃O⁺ (hydrolysis)"], "about": "Water's own path also runs in such a bath, so a barrier above water's doesn't mean that this etchant slows the step."}], "members": [{"member": "water", "note": "Direct.", "ωB97M-V": 104.6, "PBE0-D3(BJ)": 100.2, "r²SCAN-D4": 91.4, "LC-ωPBE-D3(BJ)": 108.0, "ωB97M-V in C-PCM": 102.4}, {"member": "OH⁻", "note": "Associative.", "ωB97M-V": 33.5, "PBE0-D3(BJ)": 29.7, "r²SCAN-D4": 32.6, "LC-ωPBE-D3(BJ)": 33.5, "ωB97M-V in C-PCM": 31.9}, {"member": "H₃O⁺ (hydrolysis)", "note": "Associative.", "ωB97M-V": 56.6, "PBE0-D3(BJ)": 66.3, "r²SCAN-D4": 62.6, "LC-ωPBE-D3(BJ)": 65.2, "ωB97M-V in C-PCM": 47.4}, {"member": "HF", "note": "Associative.", "ωB97M-V": 73.8, "PBE0-D3(BJ)": 65.8, "r²SCAN-D4": 63.9, "LC-ωPBE-D3(BJ)": 70.7, "ωB97M-V in C-PCM": 74.0}, {"member": "F⁻", "note": "Associative. Its record lists a doubt.", "ωB97M-V": 62.7, "PBE0-D3(BJ)": 54.6, "r²SCAN-D4": 58.6, "LC-ωPBE-D3(BJ)": 62.2, "ωB97M-V in C-PCM": 63.3}, {"member": "HF₂⁻", "note": "Associative. Its record lists a doubt.", "ωB97M-V": 32.9, "PBE0-D3(BJ)": 35.3, "r²SCAN-D4": 33.2, "LC-ωPBE-D3(BJ)": 33.8, "ωB97M-V in C-PCM": 34.1}, {"member": "H₃PO₄", "note": "Associative.", "ωB97M-V": 34.3, "PBE0-D3(BJ)": 41.6, "r²SCAN-D4": 35.9, "LC-ωPBE-D3(BJ)": 36.2, "ωB97M-V in C-PCM": 28.3}], "agreement": {"margin": 4.0, "all methods": {"on_each_member's_sign": {"agree": 7, "disagree": 0}, "on_each_pair's_order": {"agree": 16, "disagree": 2, "too_close_to_tell": 3}}, "PBE0-D3(BJ) against ωB97M-V": {"on_each_member's_sign": {"agree": 7, "disagree": 0}, "on_each_pair's_order": {"agree": 16, "disagree": 1, "too_close_to_tell": 4}, "mean_difference": -0.7, "mean_absolute_difference_as_percent_of_the_mean_size": 11.0, "mean_absolute_difference_in_changes_between_members_as_percent_of_their_mean_size": 28.0}, "r²SCAN-D4 against ωB97M-V": {"on_each_member's_sign": {"agree": 7, "disagree": 0}, "on_each_pair's_order": {"agree": 16, "disagree": 0, "too_close_to_tell": 5}, "mean_difference": -2.89, "mean_absolute_difference_as_percent_of_the_mean_size": 9.0, "mean_absolute_difference_in_changes_between_members_as_percent_of_their_mean_size": 26.2}, "LC-ωPBE-D3(BJ) against ωB97M-V": {"on_each_member's_sign": {"agree": 7, "disagree": 0}, "on_each_pair's_order": {"agree": 17, "disagree": 0, "too_close_to_tell": 4}, "mean_difference": 1.6, "mean_absolute_difference_as_percent_of_the_mean_size": 4.6, "mean_absolute_difference_in_changes_between_members_as_percent_of_their_mean_size": 13.8}, "ωB97M-V in C-PCM against ωB97M-V": {"on_each_member's_sign": {"agree": 7, "disagree": 0}, "on_each_pair's_order": {"agree": 18, "disagree": 0, "too_close_to_tell": 3}, "mean_difference": -2.43, "mean_absolute_difference_as_percent_of_the_mean_size": 5.3, "mean_absolute_difference_in_changes_between_members_as_percent_of_their_mean_size": 14.4}}}, {"quantity": "the path's highest free energy above the separate reactants at 25 °C, in kJ/mol", "methods_and_checks": ["Each cluster is a free molecule, whose name gives the bond that breaks after a dash, or as atoms 1 and 2 of its SMILES, and one step's rate isn't a film's etch rate. The functionals' values are def2-TZVPD single points by PySCF 2.15.1, in SMD water unless another continuum is named, on B3LYP-D4's structures, which a learned potential proposed, and with B3LYP-D4's vibrations. Any CCSD(T) is Psi4 1.11's DLPNO, with MP2's correction to the basis limit and ωB97M-V's solvation. The separate reactants are the cluster alone, and the etchant with its waters, each at 1 mol/L but for water, which is pure. Every method's barrier is along the path whose top is the lowest found by ωB97M-V, though it may start from a minimum beside that path, and every method's highest free energy is on that same path, which needn't be the lowest by the other methods. These calculations missed their check against measurements. ωB97M-V's barriers are 13 kJ/mol (17%) off on average for molecules in water, and order 49 of 53 clearly different pairs rightly, but its differences are about as far off as the measured ones are large. Against films' etch rates it's 27 kJ/mol (30%) off for Si, Ge and their compounds, and 44 (54%) too low for metals' oxides. It orders only 24 of 35 clear pairs of films rightly, and wrongly makes nitride faster than silica in dilute HF, and Ge slower than Si in H₂O₂.", {"for": ["OH⁻", "H₃O⁺ (hydrolysis)", "F⁻", "HF₂⁻"], "about": "The continuum alone hydrates a small ion too weakly, so with few waters the separate reactants lie too high, by tens of kJ/mol where there are none, and the levels above them are too low. The barrier can still be much higher, with so little water to carry a proton or hydrate the group that leaves."}, {"for": ["OH⁻", "H₃O⁺ (hydrolysis)"], "about": "Water's own path also runs in such a bath, so a barrier above water's doesn't mean that this etchant slows the step."}], "members": [{"member": "water", "ωB97M-V": 104.6, "PBE0-D3(BJ)": 100.2, "r²SCAN-D4": 91.4, "LC-ωPBE-D3(BJ)": 108.0, "ωB97M-V in C-PCM": 102.4}, {"member": "OH⁻", "ωB97M-V": -45.8, "PBE0-D3(BJ)": -48.2, "r²SCAN-D4": -59.4, "LC-ωPBE-D3(BJ)": -42.3, "ωB97M-V in C-PCM": -74.0}, {"member": "H₃O⁺ (hydrolysis)", "ωB97M-V": 36.6, "PBE0-D3(BJ)": 36.2, "r²SCAN-D4": 36.1, "LC-ωPBE-D3(BJ)": 40.8, "ωB97M-V in C-PCM": 25.4}, {"member": "HF", "ωB97M-V": 63.2, "PBE0-D3(BJ)": 59.5, "r²SCAN-D4": 47.1, "LC-ωPBE-D3(BJ)": 64.6, "ωB97M-V in C-PCM": 64.1}, {"member": "F⁻", "ωB97M-V": -17.2, "PBE0-D3(BJ)": -20.1, "r²SCAN-D4": -32.4, "LC-ωPBE-D3(BJ)": -7.5, "ωB97M-V in C-PCM": -22.6}, {"member": "HF₂⁻", "ωB97M-V": 13.2, "PBE0-D3(BJ)": 16.4, "r²SCAN-D4": 4.1, "LC-ωPBE-D3(BJ)": 22.6, "ωB97M-V in C-PCM": 9.8}, {"member": "H₃PO₄", "ωB97M-V": 25.7, "PBE0-D3(BJ)": 24.7, "r²SCAN-D4": 18.9, "LC-ωPBE-D3(BJ)": 25.6, "ωB97M-V in C-PCM": 21.6}], "agreement": {"margin": 4.0, "all methods": {"on_each_member's_sign": {"agree": 7, "disagree": 0}, "on_each_pair's_order": {"agree": 19, "disagree": 0, "too_close_to_tell": 2}}, "PBE0-D3(BJ) against ωB97M-V": {"on_each_member's_sign": {"agree": 7, "disagree": 0}, "on_each_pair's_order": {"agree": 21, "disagree": 0}, "mean_difference": -1.66, "mean_absolute_difference_as_percent_of_the_mean_size": 5.9, "mean_absolute_difference_in_changes_between_members_as_percent_of_their_mean_size": 4.9}, "r²SCAN-D4 against ωB97M-V": {"on_each_member's_sign": {"agree": 7, "disagree": 0}, "on_each_pair's_order": {"agree": 21, "disagree": 0}, "mean_difference": -10.6, "mean_absolute_difference_as_percent_of_the_mean_size": 24.3, "mean_absolute_difference_in_changes_between_members_as_percent_of_their_mean_size": 10.7}, "LC-ωPBE-D3(BJ) against ωB97M-V": {"on_each_member's_sign": {"agree": 7, "disagree": 0}, "on_each_pair's_order": {"agree": 20, "disagree": 0, "too_close_to_tell": 1}, "mean_difference": 4.5, "mean_absolute_difference_as_percent_of_the_mean_size": 10.3, "mean_absolute_difference_in_changes_between_members_as_percent_of_their_mean_size": 7.3}, "ωB97M-V in C-PCM against ωB97M-V": {"on_each_member's_sign": {"agree": 7, "disagree": 0}, "on_each_pair's_order": {"agree": 20, "disagree": 0, "too_close_to_tell": 1}, "mean_difference": -7.66, "mean_absolute_difference_as_percent_of_the_mean_size": 18.1, "mean_absolute_difference_in_changes_between_members_as_percent_of_their_mean_size": 16.9}}}, {"quantity": "the free energy of the whole reaction with the neutral reagent, between separate molecules with no explicit water at 25 °C, in kJ/mol", "methods_and_checks": ["Each cluster is a free molecule, whose name gives the bond that breaks after a dash, or as atoms 1 and 2 of its SMILES, and one step's rate isn't a film's etch rate. The functionals' values are def2-TZVPD single points by PySCF 2.15.1, in SMD water unless another continuum is named, on B3LYP-D4's structures, which a learned potential proposed, and with B3LYP-D4's vibrations. Any CCSD(T) is Psi4 1.11's DLPNO, with MP2's correction to the basis limit and ωB97M-V's solvation. The separate reactants are the cluster alone, and the etchant with its waters, each at 1 mol/L but for water, which is pure.", "Against eight measured equilibria, ωB97M-V's net reactions are 28 kJ/mol (109%) too favourable for the four in which HF replaces a borate's OH, and 6 (47%) off on average for the rest.", {"for": ["HF"], "about": "Against the NBS tables (Wagman et al., J. Phys. Chem. Ref. Data 11, Suppl. 2, 1982), ωB97M-V in SMD hydrates a lone HF 14 kJ/mol (43%) too weakly, and a water 4 kJ/mol (16%) too strongly, which by itself makes the side with HF too high."}], "members": [{"member": "water", "ωB97M-V": -7.4, "PBE0-D3(BJ)": -7.2, "r²SCAN-D4": -7.9, "LC-ωPBE-D3(BJ)": -6.9, "CCSD(T)": -6.5, "ωB97M-V in C-PCM": -3.5}, {"member": "HF", "ωB97M-V": -29.3, "PBE0-D3(BJ)": -27.7, "r²SCAN-D4": -31.4, "LC-ωPBE-D3(BJ)": -28.6, "CCSD(T)": -25.0, "ωB97M-V in C-PCM": -22.6}, {"member": "H₃PO₄", "ωB97M-V": -1.2, "PBE0-D3(BJ)": -1.5, "r²SCAN-D4": -0.5, "LC-ωPBE-D3(BJ)": -1.7, "CCSD(T)": -0.3, "ωB97M-V in C-PCM": 4.0}], "agreement": {"margin": 4.0, "all methods": {"on_each_member's_sign": {"agree": 1, "disagree": 0, "too_close_to_tell": 2}, "on_each_pair's_order": {"agree": 3, "disagree": 0}}, "PBE0-D3(BJ) against ωB97M-V": {"on_each_member's_sign": {"agree": 2, "disagree": 0, "too_close_to_tell": 1}, "on_each_pair's_order": {"agree": 3, "disagree": 0}, "mean_difference": 0.5, "mean_absolute_difference_as_percent_of_the_mean_size": 5.5, "mean_absolute_difference_in_changes_between_members_as_percent_of_their_mean_size": 6.8}, "r²SCAN-D4 against ωB97M-V": {"on_each_member's_sign": {"agree": 2, "disagree": 0, "too_close_to_tell": 1}, "on_each_pair's_order": {"agree": 3, "disagree": 0}, "mean_difference": -0.633, "mean_absolute_difference_as_percent_of_the_mean_size": 8.7, "mean_absolute_difference_in_changes_between_members_as_percent_of_their_mean_size": 10.0}, "LC-ωPBE-D3(BJ) against ωB97M-V": {"on_each_member's_sign": {"agree": 2, "disagree": 0, "too_close_to_tell": 1}, "on_each_pair's_order": {"agree": 3, "disagree": 0}, "mean_difference": 0.233, "mean_absolute_difference_as_percent_of_the_mean_size": 4.5, "mean_absolute_difference_in_changes_between_members_as_percent_of_their_mean_size": 4.3}, "CCSD(T) against ωB97M-V": {"on_each_member's_sign": {"agree": 2, "disagree": 0, "too_close_to_tell": 1}, "on_each_pair's_order": {"agree": 3, "disagree": 0}, "mean_difference": 2.03, "mean_absolute_difference_as_percent_of_the_mean_size": 16.1, "mean_absolute_difference_in_changes_between_members_as_percent_of_their_mean_size": 12.1}, "ωB97M-V in C-PCM against ωB97M-V": {"on_each_member's_sign": {"agree": 1, "disagree": 0, "too_close_to_tell": 2}, "on_each_pair's_order": {"agree": 3, "disagree": 0}, "mean_difference": 5.27, "mean_absolute_difference_as_percent_of_the_mean_size": 41.7, "mean_absolute_difference_in_changes_between_members_as_percent_of_their_mean_size": 10.0}}}]}